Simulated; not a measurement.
{"material": "amorphous Ta₄₀Ti₃₆Si₂₄", "nominal_atomic_percent": {"Si": 24.0, "Ta": 40.0, "Ti": 36.0}, "how_its_cells_were_made": "The learned potential PET-MAD-S 1.6 cooled 6 melts of about 100 atoms (starting temperature 2700 to 3100 K) at 30 to 34 K/ps, with its pressure corrected to DFT's, to 45% of their starting temperature, and then to 300 K in a few ps. VASP, in r²SCAN at one k-point, without spin, then relaxed each glass's atoms and volume at 0 K. So fast a quench leaves more disorder than a real glass has, and the composition may really crystallise or unmix.", "cell": "Number 1 of 6. One cell's values scatter about the glass's.", "atoms_in_the_cell": {"Si": 24, "Ta": 40, "Ti": 36}, "structure": {"method": "A learned potential's quench, relaxed in r²SCAN by VASP.", "cubic_cell_side_angstrom": 11.867, "positions_angstrom": {"Si": [[5.35, 5.19, 7.92], [4.45, 2.69, 7.88], [1.68, 4.32, 2.04], [10.67, 5.4, 11.56], [10.47, 0.59, 5.78], [10.13, 3.98, 9.5], [1.66, 7.04, 7.75], [7.56, 11.7, 2.89], [8.67, 8.91, 8.72], [1.52, 3.09, 6.01], [11.05, 5.56, 4.62], [7.49, 8.02, 1.8], [11.42, 7.73, 10.72], [2.36, 4.24, 10.5], [3.08, 6.32, 2.46], [6.3, 8.33, 5.74], [8.12, 4.33, 2.6], [4.44, 5.94, 4.35], [5.5, 7.44, 0.13], [7.79, 0.86, 7.98], [1.21, 0.91, 0.0], [10.58, 8.85, 3.22], [3.63, 8.53, 8.37], [3.83, 10.18, 2.51]], "Ta": [[7.28, 10.35, 6.98], [2.64, 1.7, 9.75], [2.63, 4.52, 7.87], [1.03, 9.75, 3.72], [5.42, 0.92, 5.96], [8.15, 9.37, 4.08], [1.67, 9.72, 6.71], [9.01, 10.1, 1.22], [0.9, 0.5, 4.84], [3.17, 8.31, 0.87], [1.82, 8.69, 10.22], [0.44, 0.29, 7.54], [8.11, 0.63, 5.29], [3.71, 6.43, 9.83], [5.24, 0.82, 11.38], [3.12, 2.45, 0.65], [8.97, 7.46, 6.49], [2.84, 1.05, 6.91], [7.56, 11.08, 10.08], [11.16, 2.83, 4.78], [6.26, 3.26, 0.83], [1.29, 6.29, 0.19], [9.65, 2.57, 7.31], [2.96, 8.22, 4.34], [10.61, 0.4, 0.45], [10.98, 5.24, 7.2], [6.39, 7.69, 8.26], [5.02, 9.5, 10.29], [10.77, 4.64, 2.22], [7.8, 0.81, 0.56], [6.82, 3.04, 6.89], [11.3, 8.42, 8.18], [3.12, 10.96, 11.78], [9.3, 3.17, 0.18], [9.82, 11.1, 7.94], [10.06, 7.55, 0.97], [5.32, 0.46, 8.76], [7.46, 2.56, 9.96], [0.14, 2.16, 2.17], [10.57, 11.51, 3.23]], "Ti": [[5.81, 10.57, 4.33], [0.41, 2.95, 8.44], [7.69, 8.41, 11.09], [0.28, 7.65, 5.48], [0.45, 5.68, 9.51], [6.04, 10.18, 1.04], [10.11, 9.88, 10.63], [6.67, 5.77, 5.54], [1.83, 0.03, 2.28], [8.12, 5.1, 7.87], [6.53, 2.6, 3.88], [3.96, 6.89, 6.53], [9.11, 2.02, 2.85], [3.27, 11.3, 4.71], [4.59, 10.16, 6.84], [6.01, 5.78, 2.32], [0.23, 9.45, 0.94], [8.99, 6.71, 3.47], [10.62, 9.96, 5.68], [4.8, 3.52, 10.16], [5.4, 8.12, 3.31], [9.33, 6.64, 9.6], [8.16, 5.8, 0.52], [4.11, 5.18, 0.4], [4.23, 3.88, 2.8], [4.21, 3.78, 5.65], [1.87, 5.27, 4.66], [8.85, 4.22, 5.16], [0.15, 3.21, 11.36], [2.67, 2.25, 3.76], [0.52, 7.01, 2.75], [0.43, 11.3, 10.01], [9.96, 1.31, 9.85], [4.94, 0.76, 2.23], [2.87, 10.94, 8.93], [6.46, 5.55, 10.43]]}}, "density": {"method": "The volume that VASP's r²SCAN gave after the learned potential's quench.", "known_error": "Against 31 measured amorphous metals it was 3% high on average, and its root-mean-square error in a change was 9%.", "g_per_cm3": 9.57}, "resistivity": {"method": "Calculated by the Kubo–Greenwood formula, in r²SCAN without spin, by our plane-wave PAW DFT code, at 500 eV on a shifted 3×3×3 mesh. The formula's delta function is broadened to a half-width of 0.1 eV at 1/e of its height. The conductivity is averaged over the axes. The structure is VASP's relaxed one, with no thermal motion, so the temperature enters only by the Fermi function. Spin–orbit coupling, localisation beyond the cell, and a real sample's impurities, voids and surfaces are left out.", "known_error": "It narrowly missed our bar on 93 measured amorphous metals with under 40% of Mn, Fe and Co. It was about 10% low on average, and the root-mean-square error of the logarithm was 26% (32% among films), against 53% for one constant. By a split made afterwards, the 71 that are based on transition metals give 21% against 28%, with 83% of clearly different pairs in the right order, where our bar is 85%. All ten that measure over 300 µΩ cm came out at 0.4 to 0.7 of that. Only one of the 93 held nitrogen, and none was a boride or phosphide of an early transition metal.", "cautions": ["Some of these results are doubtful; see the notes after them."], "at_300_k_microohm_cm": 214.0, "at_other_broadenings_microohm_cm": {"0.05 eV": 242.0, "0.2 eV": 196.0, "0.4 eV": 179.0}, "notes_on_the_results": {"cautions": ["In this cell, the program found no broadening at which the conductivity is level at 300 K.", "The ten checked alloys that were calculated at over 200 µΩ cm came out at 0.5 to 1.4 of their measured values, and mostly too low."]}}, "density_of_states": {"method": "Our sums over the same levels, in r²SCAN without spin, by our plane-wave PAW DFT code, each broadened by exp(−x²/s²) with s = 0.15 eV, and counting both spins.", "known_error": "It wasn't checked against measurements. A measured Sommerfeld coefficient is larger than the bare one, by the electrons' coupling to vibrations and spins.", "at_the_fermi_level_per_ev_and_atom": 0.74}, "run_times": ["r²SCAN ground state and Kubo–Greenwood sums in our DFT code (100 atoms): 252 s on 16 vCPUs (AMD EPYC)."]}